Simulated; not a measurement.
{"formula": "Na3ReCl7", "space_group": "Cm", "property": "effective masses", "method": {"name": "r²SCAN+rVV10 without spin–orbit coupling or phonons, as the bare bands' conductivity masses, averaged over each edge's carriers at 300 K", "program": "The DFT code and BoltzTraP2 26.3.1"}, "notes": ["A carrier's mass is the harmonic mean over directions.", "The distance to the next band is the least at one k-point, among the states within 0.1 eV of the edge.", "Spin–orbit coupling on its heavy atoms can change the masses markedly.", "The moments are held in their order, which a real crystal may have lost at 300 K. Another order, even of nearly the same energy, can halve or double a heavy mass.", "Values are capped at 50 mₑ. A heavier mass is only rough, and the interpolation's noise can make it far too light.", "The remaining notes are on the crystal's structure and ground state.", "Without a U, the gap in r²SCAN+rVV10 of a compound with moments on an open d shell can be several times too narrow.", "With spin–orbit coupling a gap in r²SCAN+rVV10 is usually too narrow, so it needn't be nearer the real one than the gap without.", "The magnetic orders were compared without spin–orbit coupling, which is strong on Re, and can change which is lowest.", "r²SCAN+rVV10 can choose the wrong magnetic order, or give one to a crystal that really has none."], "caution": "Some of these results are doubtful; see the notes after them.", "structure": {"cell": {"a": 10.729, "b": 8.537, "c": 6.608, "beta": 94.6}, "sites": [["Na", "2a", 0, 0, 0], ["Na", "4b", 0.1732, 0.2677, 0.4726], ["Re", "2a", 0.6595, 0, 0.9709], ["Cl", "2a", 0.0753, 0, 0.3883], ["Cl", "2a", 0.5344, 0, 0.2478], ["Cl", "2a", 0.7939, 0, 0.6953], ["Cl", "4b", 0.0332, 0.3041, 0.8037], ["Cl", "4b", 0.29, 0.3037, 0.1233]], "relaxed_in": "r²SCAN+rVV10", "starting_structure": "a calculated one from the Alexandria database"}, "values": {"electron_mass_mₑ": "over 50", "electron_masses_by_direction_mₑ": {"at 12° from [10−1]": "over 50", "along b": "over 50", "at 15° from [101]": "over 50"}, "electron_density_of_states_mass_mₑ": 16, "effective_density_of_conduction_states_at_300_K_per_cm3": 1.6e+21, "distance_to_the_next_conduction_band_of_its_spin_eV": 0.0, "hole_mass_mₑ": "over 50", "hole_masses_by_direction_mₑ": {"along b": 34, "at 21° from [101]": "over 50", "at 6° from [10−1]": "over 50"}, "hole_density_of_states_mass_mₑ": 19, "effective_density_of_valence_states_at_300_K_per_cm3": 2e+21, "distance_to_the_next_valence_band_of_its_spin_eV": 0.08}, "ground_state": {"method": "r²SCAN+rVV10", "program": "dft", "energy_above_hull_meV_per_atom": 79, "magnetic_order": "antiferromagnetic"}, "notes_on_the_results": {"notes": ["Electrons: 59 mₑ at 12° from [10−1], 62 along b and 110 at 15° from [101], with a harmonic mean of 72. Their density-of-states mass, with all bands and valleys, is 15.9 mₑ. At the edge's own wavevector, the next band of its spin lies 0.07 eV higher. Among the states within 0.1 eV of the edge, that vertical distance falls to zero.", "Holes: 33.6 mₑ along b, 79 at 21° from [101] and 2100 at 6° from [10−1], with a harmonic mean of 70. Their density-of-states mass, with all bands and valleys, is 18.8 mₑ. At the edge's own wavevector, the next band of its spin lies 0.13 eV lower. Among the states within 0.1 eV of the edge, that vertical distance falls to about 0.08 eV.", "The magnetic cell is twice as large as the crystal's primitive cell. That folds the bands, so the next band can be the same one, brought from another wavevector.", "A check of the slopes at some points suggests that the interpolation makes the electrons about 8% too heavy."], "on_the_method": {"known_error": "We have no test on magnets or on bands as narrow as its electrons' and holes', whose masses depend strongly on the functional, and whose real carriers often hop as small polarons."}}, "run_times": {"this_property": ["r²SCAN+rVV10 single point with band energies, 5 runs (22 atoms, 72 k-points, spin-polarised): from 32 s (bands at 1 k-point) to 3.6 min (bands at 320 k-points) on 16 vCPUs (Intel Xeon), summing to 8.1 min.", "BoltzTraP2, band interpolation and Boltzmann transport (22 atoms, 12 bands, 37 irreducible k-points): 5 s on 4 vCPUs (AMD EPYC).", "Together these used 2.2 vCPU-hours."]}}